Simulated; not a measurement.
{"step": "Al(CH3CH(CH2)CH3)2Cl* → Al(CH3CH(CH2)CH3)2* + Cl*", "abbreviations": {"CH3CH(CH2)CH3": "isobutyl, C4H9"}, "face": "NiAl(110)", "about": "Part of a network of reactions for the thermal atomic layer deposition of NiAl on itself. The slab was cut from the crystal at rev-vdW-DF2's lattice (a = 2.881 Å), and is 6.2 Å thick, with its lowest 50% of atoms held and Al and Ni outermost. In rev-vdW-DF2 it had the lowest surface energy of 8 endings of 5 low-index faces that aren't polar, each in its smallest cell, at chemical potentials midway between those of the film's equilibria with its two neighbouring solids. In rev-vdW-DF2's tests of this slab with Cl, CO and an adatom, a finer k-mesh than the energies' moved an energy of adsorption by up to 0.02 eV (1.2%), a wider cell (where the site was the same) by 0.01 eV (1.1%), and more held layers by 0.04 eV (2.9%), where the percentages are of those energies' mean size.", "method": "Plane-wave PAW DFT in our DFT code. rev-vdW-DF2 made the structures and vibrations, from starts that learned potentials proposed, and r²SCAN+rVV10, optB88-vdW and RPBE are single points on those structures. optB88-vdW is close kin to rev-vdW-DF2, so their agreement shows little, and RPBE has no dispersion, so it binds large fragments too weakly. A star marks what is adsorbed. Each fragment is alone in its cell on a clean face, where a film that grows is crowded and rough. Energies are electronic, with no zero-point energy unless they say so. The slab is Al56Ni56, with its lowest 56 atoms held, in a cell of 1.64 nm² by 25 Å, with a dipole correction. Its k-mesh is 2×2 shifted for structures and 3×3 for energies, which are extrapolated from a Gaussian smearing of 0.2 eV. Each energy had a search for lower electronic states. rev-vdW-DF2's also tested for a magnet, and the other methods have spin only where it found one. Wavenumbers are with the slab held still, so by the reduced mass the stretch of a bond to one of its atoms is too low, by up to about half where that atom is much the lighter. Reactants and products are each at their lowest found, and apart, from runs that aren't among those timed here. Free molecules and solids were relaxed in rev-vdW-DF2 too, in cells and meshes of their own, and each method has one cutoff for them and the slab. Atoms count as bonded within 1.22 times the sum of their covalent radii plus 0.1 Å, and hollows of different stacking aren't told apart.", "search": "The learned potential PET-MAD began 18 scans and 40 guesses with the bonds half made, and refined the lowest, which it also tried at 24 other places. Another learned potential climbed from 32 copies of the lowest tops. DFT tried 4 of the lowest paths, and a lower one may exist. Moves between sites and conformers are taken to be faster than the step. One calculator jumped between all these structures, which is the likely cause of any warning on its trajectory's energy.", "known_errors": ["Against 15 barriers of small molecules on Ru, Rh, Ir and NiAl, derived from measurements (three are those of functionals that match molecular beams, one of them RPBE), the mean absolute error was 0.41 eV (46% of the mean size) in rev-vdW-DF2, 0.50 (55%) in r²SCAN+rVV10, 0.35 (39%) in optB88-vdW and 0.16 (18%) in RPBE. On average rev-vdW-DF2 put the 7 from the gas 0.56 eV (77%) too low, the 5 splittings on the surface 0.29 eV (31%) too low and the 3 recombinations 0.28 eV (22%) too high. In rev-vdW-DF2, 29 differences between them of over 0.2 eV (0.87 on average) were 58% off, and 86% had the right sign. So rev-vdW-DF2 missed our pass mark (0.2 eV and 25%, with differences under 50% off and 85% right in sign). RPBE met it. Trends between faces are barely tested. No measured case had a halogen, a precursor or a large ligand, or was on Mo or a silicide.", "In all 26 whole reactions that were checked against tabulated enthalpies (of metal halides, carbonyls and RuO₄), all four methods put the way from the gaseous precursor to the film too far uphill, by a mean 1.6 to 1.9 eV a molecule (47% to 57% of the mean size). Their spread doesn't show this error, and how it's shared among the steps is unknown.", "A random 162 steps were searched again on PET-MAD alone, about three times as hard and from another seed. In rev-vdW-DF2 its top was over 0.1 eV lower (about 14% of a typical barrier) in 24, and that much higher in 11. Only 10 of the lower ones were converged saddles that lead to the products, and those were at most 0.5 eV lower.", "As a test of the program alone, VASP made r²SCAN+rVV10 single points on the same structures for 1099 steps of smaller fragments without spin. Its barriers differed from our DFT code's by a mean 0.004 eV (0.6% of their mean size), and by at most 0.03."], "outcome": "The top is a saddle that was converged on DFT's forces, with a negative curvature along its mode. DFT relaxations from its two sides gave the structures before and after it. Those could stop at 0.05 eV/Å, so either may be a shelf and no true minimum.", "top_above_the_reactants_eV": {"rev-vdW-DF2": 0.28, "r²SCAN+rVV10": 0.2, "optB88-vdW": 0.33, "RPBE": 0.39, "range": "0.19 eV, 63% of their mean size (0.13 eV without RPBE)"}, "top_above_the_free_molecule_eV": {"rev-vdW-DF2": -1.26, "r²SCAN+rVV10": -1.46, "optB88-vdW": -1.33, "RPBE": 0.48, "range": "1.94 eV, 171% of their mean size (0.20 eV without RPBE)", "signs": "differ, but only by RPBE's"}, "reaction_energy_eV": {"rev-vdW-DF2": 0.18, "r²SCAN+rVV10": 0.07, "optB88-vdW": 0.24, "RPBE": 0.18, "range": "0.17 eV, 101% of their mean size (0.17 eV without RPBE)", "signs": "agree"}, "rates": {"about": "By transition-state theory, at kT/h over the highest in free energy of the top and the two sides, with no tunnelling, diffusion or count of equivalent paths. Where two fragments meet, a constant is per site, and is to be multiplied by both coverages. The adsorbate's atoms vibrate harmonically on a rigid slab, with imaginary modes and those under 50 cm⁻¹ raised to that, which understates the entropy of what is loosely bound.", "°C": [200, 300, 400], "forward": {"rev-vdW-DF2_zero_point_change_to_the_top_eV": -0.01, "rev-vdW-DF2_prefactor_over_the_top_at_300_°C_per_s": "5.6e+12", "log10_rate_constant_per_s": {"rev-vdW-DF2": [9.9, 10.4, 10.8], "r²SCAN+rVV10": [10.8, 11.1, 11.4], "optB88-vdW": [9.3, 9.9, 10.4], "RPBE": [8.7, 9.4, 9.9], "range": [2.1, 1.7, 1.5], "range_without_RPBE": [1.5, 1.2, 1.0]}}, "backward": {"rev-vdW-DF2_zero_point_change_to_the_top_eV": -0.01, "rev-vdW-DF2_prefactor_over_the_top_at_300_°C_per_s": "9.6e+11", "log10_rate_constant_per_s": {"rev-vdW-DF2": [11.0, 11.2, 11.3], "r²SCAN+rVV10": [10.8, 11.0, 11.1], "optB88-vdW": [11.1, 11.3, 11.4], "RPBE": [9.8, 10.2, 10.5], "range": [1.3, 1.1, 0.9], "range_without_RPBE": [0.3, 0.3, 0.3]}}, "from_the_gas": {"about": "Of an ideal gas that is trapped at every collision, and then either leaves or takes this step, on 15 sites a nm².", "collisions_per_site_and_s_at_10_Pa": [6100.0, 5500.0, 5100.0], "log10_chance_per_collision": {"rev-vdW-DF2": [0.0, 0.0, 0.0], "r²SCAN+rVV10": [0.0, 0.0, 0.0], "optB88-vdW": [0.0, 0.0, 0.0], "RPBE": [-11.1, -10.1, -9.4], "range": [11.1, 10.1, 9.4], "range_without_RPBE": [0.0, 0.0, 0.0]}}}, "in_rev-vdW-DF2": {"apart": {"Al(CH3CH(CH2)CH3)2Cl*": "Al to 1 Al and 1 Ni; Cl to 1 Al", "Al(CH3CH(CH2)CH3)2*": "Al to 2 Al and 2 Ni", "Cl*": "Cl to 1 Al and 2 Ni"}, "along_the_path": {"before": {"eV_against_the_top_on_the_structures_mesh": -0.26, "parting_Al1–Cl28_Å": 2.38, "bonded": "Al to 1 Al and 1 Ni; Cl to 1 Al"}, "top": {"eV_against_the_top_on_the_structures_mesh": 0.0, "parting_Al1–Cl28_Å": 3.43, "bonded": "Al to 1 Ni; Cl to 1 Al and 1 Ni"}, "after": {"eV_against_the_top_on_the_structures_mesh": -0.01, "parting_Al1–Cl28_Å": 3.7, "bonded": "Al to 1 Ni; Cl to 1 Al and 2 Ni"}}, "at_the_top": {"bonds_to_the_slab_Å": {"Al1–Ni(s)": [2.38], "Cl28–Al(s)": [2.34], "Cl28–Ni(s)": [2.47]}, "own_bonds_Å": {"Al1–C2": 2.0, "C2–C5": 1.53, "C5–C7": 1.53, "C5–C11": 1.53, "Al1–C15": 2.0, "C15–C18": 1.53, "C18–C20": 1.53, "C18–C24": 1.53}, "bader_charge_e": -0.22, "bader_charges_e": {"Al1": 2.0, "C2": -0.67, "C5": 0.07, "C7": 0.02, "C11": 0.01, "C15": -0.67, "C18": 0.07, "C20": 0.02, "C24": 0.01, "Cl28": -0.73}, "work_function_eV": {"clean": 4.87, "with_it": 4.6}, "d_band_centre_of_the_bonded_atoms_when_clean_eV": -1.54, "largest_move_of_a_slab_atom_Å": 0.12, "wavenumbers_cm-1": "19 32 42 45 53 60 64 81 86 93 122 136 173 194 211 226 234 236 259 269 318 341 366 380 415 424 566 604 637 667 792 804 889 892 927 935 936 939 973 994 1028 1039 1131 1136 1151 1157 1173 1176 1280 1283 1283 1285 1343 1345 1362 1363 1381 1383 1420 1427 1432 1434 1443 1445 1447 1448 2617 2653 2868 2878 2893 2911 2918 2920 2922 2925 2959 2975 2980 2980 2983 2984 2991 2995", "structure_Å": "Al1 0.00 0.00 2.24; C2 -1.74 -0.13 3.21; H3 -1.55 0.15 4.26; H4 -2.47 0.61 2.82; C5 -2.34 -1.54 3.15; H6 -2.45 -1.81 2.07; C7 -3.75 -1.61 3.75; H8 -4.19 -2.62 3.64; H9 -3.73 -1.36 4.82; H10 -4.43 -0.89 3.26; C11 -1.42 -2.58 3.78; H12 -0.43 -2.61 3.28; H13 -1.24 -2.36 4.84; H14 -1.84 -3.60 3.71; C15 1.67 -0.03 3.34; H16 1.36 -0.08 4.40; H17 2.13 -1.02 3.12; C18 2.70 1.08 3.15; H19 2.76 1.31 2.05; C20 2.27 2.38 3.83; H21 2.96 3.20 3.59; H22 1.26 2.70 3.53; H23 2.27 2.26 4.93; C24 4.11 0.68 3.58; H25 4.44 -0.23 3.06; H26 4.84 1.48 3.38; H27 4.13 0.46 4.66; Cl28 -0.85 3.30 1.81; Ni(s) 0.07 -0.18 -0.14; Al(s) 0.14 2.26 -0.03; Ni(s) -2.33 3.18 -0.17"}}, "notes": ["Whatever has over nine atoms other than H is in a wider cell than the rest. Each energy is taken against its own cell's clean slab.", "No barrier was sought between the gas and its adsorbed state."], "doubts": ["Some of these results are doubtful; see the notes after them."], "notes_on_the_results": {"doubts": ["On a rigid slab the saddle has no imaginary mode, so its lowest one is left out of the rates."]}, "run_times": ["a search for a fragment's poses with the learned potential PET-MAD (140 atoms): 1,385 s on 16 vCPUs (Intel Xeon).", "a search for a step's saddles with the learned potential PET-MAD (140 atoms): 1,497 s on 16 vCPUs (AMD EPYC).", "rev-vdW-DF2 search for a saddle and its ends in our DFT code, with the learned potential PET-MAD choosing the steps, 2 runs (140 atoms): 1,857 to 2,660 s each on 16 vCPUs (AMD EPYC, Intel Xeon).", "rev-vdW-DF2 relaxation of a slab in our DFT code (112 atoms): 39 s on 16 vCPUs (AMD EPYC).", "rev-vdW-DF2 single point on a slab in our DFT code, with a search for lower electronic states, 3 runs (112 to 140 atoms): 30 to 726 s each on 16 vCPUs (AMD EPYC, Intel Xeon).", "r²SCAN+rVV10 single point on a slab in our DFT code, with a search for lower electronic states, 2 runs (112 to 140 atoms): 181 to 762 s each on 16 vCPUs (AMD EPYC, Intel Xeon).", "optB88-vdW single point on a slab in our DFT code, with a search for lower electronic states, 2 runs (112 to 140 atoms): 49 to 103 s each on 16 vCPUs (AMD EPYC).", "RPBE single point on a slab in our DFT code, with a search for lower electronic states, 2 runs (112 to 140 atoms): 39 to 178 s each on 16 vCPUs (AMD EPYC, Intel Xeon).", "searches for saddles and their ends with a learned potential, and not DFT (140 atoms): 25 s on one shared H100.", "rev-vdW-DF2 force constants of an adsorbate by finite differences in our DFT code, 5 runs (140 atoms): 772 to 3,437 s each on 16 vCPUs (AMD EPYC, Intel Xeon)."]}